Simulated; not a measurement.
{"material": "amorphous HfAl₂O₅", "defect": "interstitial Ag", "method": "These results are calculated by density functional theory, in the hybrid HSE06 unless a key names another functional. The film is modelled by 6 periodic cells, with no surface, which were chosen from 8 for a low energy and a wide gap. First the learned potential PET-MAD-S 1.6 quenched them from the melt at about 70 K/ps, with springs to keep hot anions from pairing. r²SCAN then aged each by keeping whichever of over 100 local disturbances lowered it, and r²SCAN+rVV10 relaxed it to zero stress. Plain r²SCAN then relaxed its atoms once more. Each site is a random hollow of a cell. The film only relaxes about the defect, and isn't melted or annealed with it, so an impurity that was there during growth may be bonded otherwise. The search can move the defect by a bond or more, and to another place at each charge. Our plane-wave PAW DFT code relaxed each charge at fixed volume and spin, first in r²SCAN (500 eV) from distorted starts and from the neighbouring charges' structures, and then in HSE06 (450 eV) from the best of those, and at some sites also from the bond that two holes make in the cell with nothing added, at the k-point (¼, ¼, ¼), with Γ too for the band edges. Spin–orbit coupling and zero-point motion are left out. Charged cells have Kumagai and Oba's correction, and vertical levels that of Gake et al., both in our own code, with the film's dielectric constants from perturbation theory in r²SCAN, at Γ in one to three of its cells. A carrier that is trapped away from the defect gets a point charge of its own, even in a neutral cell. Where such a neutral has one pair and no spin, the defect's point charge is shifted by the dipole of the ions' moves. With a distant carrier the correction is rough, and can be off by more than the error stated below.", "known_error": "In our tests, mostly on vacancies, H and main-group guests in oxides and nitrides, a site's thermodynamic level in HSE06 moved by 0.05 eV in VASP at the same structures (root mean square), by 0.2 in a cell four times as large, and by 0.2 with 60% more starts, which moved a mean of six sites by 0.1. Most hardly moved, and a few by 1 eV or more. Those starts moved HSE06's vertical levels by 0.4 eV, and formation energies in both HSE06 and r²SCAN by 0.2, apart from two sites in Si₃N₄. Where we compared them, HSE06's gaps of such cells lay from about 1.5 eV under measured ones (SiO₂ and AlN) to about 1 over (Nb₂O₅), so whether a level near an edge is in a real film's gap isn't settled.", "check_against_measurements": "In HSE06, eleven vertical levels in amorphous oxides were 0.9 eV from measured absorption, photoemission and detrapping energies (root mean square), which misses our bar of 0.6, though an absorption also has the attraction that these leave out. The error in a change was 1.2 eV, against 2.1 for predicting none. HSE06's thermodynamic levels in two silicate glasses failed against redox potentials in melts: under 80% of pairs were in order, and changes were worse than predicting none. A melt compensates each charge and these cells don't, and the errors follow the defect's charge, by about 1 eV for each unit.", "definitions": "A level is the Fermi level at which two relaxed charges are equal in energy, whatever barrier lies between them. A vertical level keeps the atoms of its first charge, and has no attraction between electron and hole. Each method's edges are its own highest filled and lowest empty levels of the same cell with nothing added. They can be tail states, and they and the film's own traps can lie on the miscoordinated atoms that a fast quench leaves. U is the level at which a charge gains an electron less that at which it loses one. It is given only at sites where every carrier is on or beside the defect, and the spin on the Ag changes in both steps with no bond between anions made or broken, so its mean needn't be the difference of the mean levels. A carrier counts as spread if under about half of it lies in a sphere of 15 atoms' volume. So small a cell can't hold a shallow, hydrogen-like state. A state with no unpaired electron is spin-restricted. Some vertical levels' final states were also tried with two unpaired electrons, of parallel or opposed spins, and the lowest that is on or beside the defect counts. Each method has its own state of each charge, which is the lowest that it found before any correction, except that one with a spread carrier has to be 0.7 eV lower to count, and one with a carrier trapped elsewhere 0.5 eV. Charges that weren't tried can be lower, as the film itself can trap further carriers. A bond is any contact within 0.45 Å of the covalent radii's sum that no third atom bridges at over 80°. But two cations, or two anions, that have two N or O neighbours in common count as bonded only if they share a filled orbital near the gap. Formation energies have the Fermi level at the method's own valence edge, and exchange atoms with fcc Ag. They leave out what the glass itself gained, where undoing the defect shows a gain. If the Ag held all the change, its formal valence would be the charge.", "charges_tried": ["+3", "+2", "+1", "0", "−1"], "sites": 6, "levels": [{"charges": "+3/+2", "above_valence_edge_in_hse06_ev": {"mean": 0.53, "standard_deviation": 0.28, "sites": 6}, "below_conduction_edge_in_hse06_ev": {"mean": 5.2, "standard_deviation": 0.24, "sites": 6}, "above_valence_edge_by_site_in_hse06_ev": [0.86, 0.62, 0.53, 0.06, 0.39, 0.74], "above_valence_edge_where_all_carriers_are_on_or_beside_the_defect_in_hse06_ev": {"mean": 0.49, "standard_deviation": 0.29, "sites": 5}, "above_valence_edge_in_r2scan_ev": {"mean": -0.12, "standard_deviation": 0.22, "sites": 6}, "notes_on_hse06": ["At 1 of the 6 sites a carrier lies mainly on the film's atoms beyond the defect's first neighbours at charge +3, in a trap that the film has anyway or that the defect made."]}, {"charges": "+2/+1", "above_valence_edge_in_hse06_ev": {"mean": 0.94, "standard_deviation": 0.37, "sites": 6}, "below_conduction_edge_in_hse06_ev": {"mean": 4.79, "standard_deviation": 0.28, "sites": 6}, "above_valence_edge_by_site_in_hse06_ev": [1.11, 1.17, 0.79, 0.9, 1.36, 0.3], "above_valence_edge_in_r2scan_ev": {"mean": 0.34, "standard_deviation": 0.36, "sites": 6}}, {"charges": "+1/0", "above_valence_edge_in_hse06_ev": {"mean": 4.79, "standard_deviation": 0.21, "sites": 6}, "below_conduction_edge_in_hse06_ev": {"mean": 0.94, "standard_deviation": 0.17, "sites": 6}, "above_valence_edge_by_site_in_hse06_ev": [4.88, 4.94, 4.87, 4.86, 4.83, 4.37], "above_valence_edge_in_r2scan_ev": {"mean": 3.91, "standard_deviation": 0.22, "sites": 6}}, {"charges": "0/−1", "above_valence_edge_in_hse06_ev": {"mean": 4.0, "standard_deviation": 0.24, "sites": 6}, "below_conduction_edge_in_hse06_ev": {"mean": 1.73, "standard_deviation": 0.3, "sites": 6}, "above_valence_edge_by_site_in_hse06_ev": [3.75, 4.15, 4.11, 4.22, 4.13, 3.66], "above_valence_edge_in_r2scan_ev": {"mean": 3.15, "standard_deviation": 0.21, "sites": 6}}, {"charges": "+3/+1", "above_valence_edge_in_hse06_ev": {"mean": 0.74, "standard_deviation": 0.21, "sites": 6}, "below_conduction_edge_in_hse06_ev": {"mean": 5.0, "standard_deviation": 0.07, "sites": 6}, "above_valence_edge_by_site_in_hse06_ev": [0.98, 0.89, 0.66, 0.48, 0.88, 0.52], "above_valence_edge_where_all_carriers_are_on_or_beside_the_defect_in_hse06_ev": {"mean": 0.78, "standard_deviation": 0.2, "sites": 5}, "above_valence_edge_in_r2scan_ev": {"mean": 0.11, "standard_deviation": 0.24, "sites": 6}, "notes_on_hse06": ["At 1 of the 6 sites a carrier lies mainly on the film's atoms beyond the defect's first neighbours at charge +3, in a trap that the film has anyway or that the defect made."]}, {"charges": "+1/−1", "above_valence_edge_in_hse06_ev": {"mean": 4.4, "standard_deviation": 0.21, "sites": 6}, "below_conduction_edge_in_hse06_ev": {"mean": 1.33, "standard_deviation": 0.23, "sites": 6}, "above_valence_edge_by_site_in_hse06_ev": [4.32, 4.54, 4.49, 4.54, 4.48, 4.02], "above_valence_edge_in_r2scan_ev": {"mean": 3.53, "standard_deviation": 0.2, "sites": 6}}], "vertical_levels": [{"from_charge": "+3", "to_charge": "+2", "above_valence_edge_in_hse06_ev": {"mean": 1.89, "standard_deviation": 0.35, "sites": 5}, "below_conduction_edge_in_hse06_ev": {"mean": 3.89, "standard_deviation": 0.19, "sites": 5}, "above_valence_edge_by_site_in_hse06_ev": [2.36, 2.08, 1.84, 1.43, 1.73, null], "notes_on_hse06": ["At 1 of the 6 sites there is no value, as a carrier lay away from the defect, the orbital nearest the gap wasn't the defect's, the changed state wasn't found on it, or a calculation failed. Any mean leaves such sites out."]}, {"from_charge": "+2", "to_charge": "+3", "above_valence_edge_in_hse06_ev": {"mean": -0.67, "standard_deviation": 0.16, "sites": 5}, "below_conduction_edge_in_hse06_ev": {"mean": 6.45, "standard_deviation": 0.14, "sites": 5}, "above_valence_edge_by_site_in_hse06_ev": [-0.63, -0.63, -0.56, -0.95, -0.59, null], "notes_on_hse06": ["At 5 of the 6 sites it lies within the valence band.", "At 1 of the 6 sites there is no value, as a carrier lay away from the defect, the orbital nearest the gap wasn't the defect's, the changed state wasn't found on it, or a calculation failed. Any mean leaves such sites out."]}, {"from_charge": "+2", "to_charge": "+1", "above_valence_edge_in_hse06_ev": {"mean": 2.47, "standard_deviation": 0.4, "sites": 6}, "below_conduction_edge_in_hse06_ev": {"mean": 3.26, "standard_deviation": 0.3, "sites": 6}, "above_valence_edge_by_site_in_hse06_ev": [2.84, 2.4, 2.59, 2.27, 2.88, 1.8]}, {"from_charge": "+1", "to_charge": "+2", "above_valence_edge_in_hse06_ev": {"mean": -0.2, "standard_deviation": 0.19, "sites": 4}, "below_conduction_edge_in_hse06_ev": {"mean": 5.98, "standard_deviation": 0.26, "sites": 4}, "above_valence_edge_by_site_in_hse06_ev": [-0.38, 0.06, null, -0.28, -0.17, null], "notes_on_hse06": ["At 3 of the 6 sites it lies within the valence band.", "At 2 of the 6 sites there is no value, as a carrier lay away from the defect, the orbital nearest the gap wasn't the defect's, the changed state wasn't found on it, or a calculation failed. Any mean leaves such sites out."]}, {"from_charge": "0", "to_charge": "+1", "above_valence_edge_in_hse06_ev": {"mean": 3.2, "standard_deviation": 0.35, "sites": 6}, "below_conduction_edge_in_hse06_ev": {"mean": 2.54, "standard_deviation": 0.25, "sites": 6}, "above_valence_edge_by_site_in_hse06_ev": [3.54, 3.43, 3.38, 3.27, 2.95, 2.61]}, {"from_charge": "0", "to_charge": "−1", "above_valence_edge_in_hse06_ev": {"mean": 5.6, "standard_deviation": 0.33, "sites": 6}, "below_conduction_edge_in_hse06_ev": {"mean": 0.13, "standard_deviation": 0.2, "sites": 6}, "above_valence_edge_by_site_in_hse06_ev": [6.01, 5.74, 5.75, 5.52, 5.55, 5.02], "notes_on_hse06": ["At 2 of the 6 sites it lies within the conduction band."]}, {"from_charge": "−1", "to_charge": "0", "above_valence_edge_in_hse06_ev": {"mean": 2.55, "standard_deviation": 0.24, "sites": 6}, "below_conduction_edge_in_hse06_ev": {"mean": 3.18, "standard_deviation": 0.34, "sites": 6}, "above_valence_edge_by_site_in_hse06_ev": [2.3, 2.63, 2.52, 2.9, 2.66, 2.25]}], "u_by_charge_in_hse06_ev": {"+2": {"mean": 0.57, "standard_deviation": 0.33, "sites": 5}, "+1": {"mean": 3.86, "standard_deviation": 0.23, "sites": 6}, "0": {"mean": -0.79, "standard_deviation": 0.17, "sites": 6}}, "states_in_hse06": [{"charge": "+3", "sites_by_where_its_carriers_lie": {"on or beside the defect": 5, "some trapped elsewhere in the film": 1}, "sites_where_it_is_the_lowest_of_the_charges_tried_somewhere_in_the_gap": 6, "sites_by_unpaired_electrons": {"0": 6}, "sites_with_a_new_bond_between_anions": {"O–O": 1}, "the_guests_spin_and_bonds_are_of": "the 5 of these sites with no carrier elsewhere", "bonds_of_the_added_Ag": {"O": {"mean_number": 4.6, "mean_length_angstrom": 2.07}}, "formation_energy_in_r2scan_ev": {"mean": -0.47, "standard_deviation": 1.04, "sites": 6}}, {"charge": "+2", "sites_by_where_its_carriers_lie": {"on or beside the defect": 6}, "sites_where_it_is_the_lowest_of_the_charges_tried_somewhere_in_the_gap": 5, "sites_by_unpaired_electrons": {"1": 6}, "sites_by_element_with_most_spin": {"Ag": 6}, "spin_on_the_added_Ag_where_the_state_has_unpaired_electrons": {"mean": 0.44, "standard_deviation": 0.03, "sites": 6}, "bonds_of_the_added_Ag": {"O": {"mean_number": 4.5, "mean_length_angstrom": 2.21}, "Hf": {"mean_number": 0.2, "mean_length_angstrom": 2.8}}, "formation_energy_in_r2scan_ev": {"mean": -0.59, "standard_deviation": 0.97, "sites": 6}}, {"charge": "+1", "sites_by_where_its_carriers_lie": {"on or beside the defect": 6}, "sites_where_it_is_the_lowest_of_the_charges_tried_somewhere_in_the_gap": 6, "sites_by_unpaired_electrons": {"0": 6}, "bonds_of_the_added_Ag": {"O": {"mean_number": 3.7, "mean_length_angstrom": 2.33}, "Al": {"mean_number": 0.2, "mean_length_angstrom": 2.82}}, "formation_energy_in_r2scan_ev": {"mean": -0.24, "standard_deviation": 0.88, "sites": 6}}, {"charge": "0", "sites_by_where_its_carriers_lie": {"on or beside the defect": 6}, "sites_where_it_is_the_lowest_of_the_charges_tried_somewhere_in_the_gap": 0, "sites_by_unpaired_electrons": {"1": 6}, "sites_by_element_with_most_spin": {"Ag": 5, "Hf": 1}, "spin_on_the_added_Ag_where_the_state_has_unpaired_electrons": {"mean": 0.29, "standard_deviation": 0.05, "sites": 6}, "bonds_of_the_added_Ag": {"O": {"mean_number": 2.8, "mean_length_angstrom": 2.37}, "Hf": {"mean_number": 0.8, "mean_length_angstrom": 2.92}, "Al": {"mean_number": 0.3, "mean_length_angstrom": 2.66}}, "formation_energy_in_r2scan_ev": {"mean": 3.66, "standard_deviation": 0.96, "sites": 6}}, {"charge": "−1", "sites_by_where_its_carriers_lie": {"on or beside the defect": 6}, "sites_where_it_is_the_lowest_of_the_charges_tried_somewhere_in_the_gap": 6, "sites_by_unpaired_electrons": {"0": 6}, "bonds_of_the_added_Ag": {"O": {"mean_number": 2.3, "mean_length_angstrom": 2.41}, "Al": {"mean_number": 1.7, "mean_length_angstrom": 2.68}, "Hf": {"mean_number": 1.5, "mean_length_angstrom": 2.9}}, "formation_energy_in_r2scan_ev": null}], "film": {"cells": 6, "atoms_in_a_cell": {"Al": 28, "Hf": 14, "O": 70}, "atoms_of_all_its_cells_by_number_of_bonds_in_r2scan": {"Al": {"4": 67, "5": 84, "6": 17}, "Hf": {"5": 4, "6": 35, "7": 39, "8": 6}, "O": {"2": 12, "3": 315, "4": 93}}, "density_in_r2scan_rvv10_g_per_cm3": 5.79, "static_dielectric_constant_in_r2scan": 13.41, "electronic_dielectric_constant_in_r2scan": 3.41, "gap_in_hse06_ev": 5.73, "gap_in_r2scan_ev": 4.59, "cells_found_to_trap_one_hole_stably_with_nothing_added_in_hse06": "6 of 6", "level_of_that_hole_above_valence_edge_in_hse06_ev": {"mean": 0.83, "standard_deviation": 0.22, "sites": 6}, "cells_found_to_trap_one_electron_stably_with_nothing_added_in_hse06": "6 of 6", "level_of_that_electron_above_valence_edge_in_hse06_ev": {"mean": 5.22, "standard_deviation": 0.3, "sites": 6}}, "run_times": ["a batch of r²SCAN relaxations in our DFT code, 198 runs (112 to 113 atoms): 14 to 868 s each on 16 vCPUs (AMD EPYC, Intel Xeon).", "a batch of r²SCAN single points in our DFT code, 6 runs (112 atoms): 10 to 14 s each on 16 vCPUs (AMD EPYC).", "a batch of HSE06 relaxations in our DFT code, 49 runs (112 to 113 atoms): 107 to 1,126 s each on 16 vCPUs (AMD EPYC, Intel Xeon).", "a batch of HSE06 single points in our DFT code, 12 runs (112 to 113 atoms): 27 to 1,240 s each on 16 vCPUs (AMD EPYC).", "a further HSE06 single point in our DFT code, 2 runs (113 atoms): 529 to 612 s each on 8 vCPUs (Intel Xeon).", "a further HSE06 relaxation in our DFT code, 2 runs (113 atoms): 157 to 612 s each on 16 vCPUs (Intel Xeon).", "a further r²SCAN relaxation in our DFT code (113 atoms): 93 s on 16 vCPUs (Intel Xeon)."]}